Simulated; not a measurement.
{"formula": "Fe2GeO4", "space_group": "R3m", "property": "relaxed structure and ground state", "method": {"name": "PBE+D3", "program": "dft", "in_general": "The crystal is relaxed with density functional theory in a plane-wave PAW code, using PBE+D3, with spin. That is PBE, a GGA functional, with the D3(BJ) correction for dispersion forces. DFT starts from a learned potential's guess (PET-MAD or PET-OMat) where that lies near the starting structure, and from the starting structure too where the guess goes far. A few collinear magnetic orders are tried wherever a moment survives, and the relaxation keeps the starting symmetry unless such an order lowers it. All this is at 0 K, for perfectly ordered crystals, without zero-point energy, spin–orbit coupling or a Hubbard U.", "caveats": ["The ground state's runs didn't search the filling of the open d or f shell, so a state of lower energy, perhaps with a gap, may have been missed."]}, "caution": "Some of these results are doubtful; see the notes after them.", "structure": {"cell": {"a": 5.99, "c": 14.341}, "sites": [["Fe", "3a", 0, 0, 0], ["Fe", "9b", 0.1652, 0.8348, 0.8549], ["Ge", "3a", 0, 0, 0.3971], ["Ge", "3a", 0, 0, 0.6452], ["O", "3a", 0, 0, 0.2701], ["O", "3a", 0, 0, 0.7698], ["O", "9b", 0.1593, 0.8407, 0.5993], ["O", "9b", 0.1658, 0.8342, 0.0987]], "relaxed_in": "PBE+D3", "starting_structure": "a measured one from the Crystallography Open Database", "before_relaxation": {"space_group": "Fd-3m", "origin_choice": 2, "cell": {"a": 8.413}, "sites": [["Fe", "16c", 0, 0, 0], ["Ge", "8b", 0.375, 0.375, 0.375], ["O", "32e", 0.2534, 0.2534, 0.2534]]}}, "values": {"volume_Å3_per_atom": 10.61, "density_g_per_cm3": 5.55, "formation_energy_eV_per_atom": -1.269, "band_gap_eV": 0.0, "magnetic_order": "antiferromagnetic", "net_spin_moment_μB_per_formula_unit": 0.0, "largest_atomic_spin_moment_μB": 3.37}, "measured": ["The calculation began from the structure of COD 9009520 (Welch et al., Mineralogical Magazine, 2001, doi:10.1180/002646101300119529)."], "notes_on_the_results": {"notes": ["Relaxed Fe₂GeO₄: space group R3m, 14 atoms in the primitive cell, 10.61 Å³ per atom, 5.55 g/cm³", "The crystal began in space group Fd-3m with 14 atoms in the primitive cell, and lost some of that symmetry.", "Neighbours: Fe1 has 6 O (3 at 2.05 and 3 at 2.23 Å) and 3 Fe at 2.70 Å [FeO₆ octahedron, angles 84 to 100°]. Fe2 has 6 O (2 at 2.09, 2 at 2.10 and 2 at 2.16 Å) and 1 Fe at 2.70 Å [FeO₆ octahedron, angles 87 to 97°]. Ge1 has 4 O (3 at 1.81 and 1 at 1.82 Å) [GeO₄ tetrahedron, angles 106 to 113°]. Ge2 has 4 O (3 at 1.78 and 1 at 1.79 Å) [GeO₄ tetrahedron]. O1, O2, O3 and O4 have 1 Ge at 1.78 to 1.82 Å and 3 Fe at 2.05 to 2.23 Å. The shortest Fe–Ge distance is 3.46 Å and Ge–Ge 3.56 Å.", "Formation energy: −1.269 eV per atom, from ferromagnetic bcc Fe (space group Im-3m), Ge (space group Fd-3m) and O₂ molecules.", "D3's coefficients for Fe aren't steady in this crystal. As its lengths go from 85% to 102%, their change moves D3's energy by 22 meV per atom, by the program s-dftd3. In our tests of HSE06+D3, crystals in which it moved by over 8 meV per atom typically came out 2% larger in volume than in r²SCAN+rVV10, and others 3% smaller. So this cell and its energy may be false.", "Magnetism: undecided, since the lowest states are too close to rank with confidence. One has a net moment of 8.0 μB per formula unit, and the results here are for another, which is antiferromagnetic, with no net moment. Spins are parallel out to 3.02 Å, and opposed in all of the Fe1–Fe2 pairs at 3.21 Å. The spins form (001) layers 2.1 to 2.7 Å apart, two up and two down. In the usual cubic axes of the undistorted crystal, they are (111) layers. The moments within atomic spheres, whose radii are about 0.4 of each atom's shortest bond and so grow with it, are Fe2 ±3.37, Fe1 ±3.27, O3 ±0.15, O4 ±0.05, O2 ±0.13, O1 ±0.13 μB.", "This is the lowest state found from six collinear starts. On the structure relaxed from parallel spins, rougher runs with fewer k-points give the states these energies in meV per Fe, by the share of Fe–Fe pairs that are opposed: parallel, 0; this order (1/4 at 2.97 Å and half at 5.15 Å), +46; 1/3 at 2.97 Å and 2/3 at 5.15 Å, +61; 2/3 at 2.97 Å and 1/3 at 5.15 Å, +111. With each relaxed and with the full k-points, this state lies 2.5 meV per Fe below parallel spins. The list leaves out further states, from +143 up.", "This order ends lower than in the list, after a relaxation that strains the crystal by up to 1.5% and shifts atoms by up to 0.25 Å.", "The Fe ions lie on a symmetry axis with their d level partly filled, and no run started from a Jahn–Teller distortion that alternates from ion to ion. So PBE+D3 could have missed a gap that needs such a distortion, or an order of the orbitals or charges.", "Band gap (PBE+D3): none, so it is a metal. The density of states at the Fermi level, averaged over about 0.1 eV, is 0.34 per eV per atom."], "on_the_method": {"caveats": ["D3's coefficients for Fe aren't steady in this crystal. As its lengths go from 85% to 102%, their change moves D3's energy by 22 meV per atom, by the program s-dftd3. In our tests of HSE06+D3, crystals in which it moved by over 8 meV per atom typically came out 2% larger in volume than in r²SCAN+rVV10, and others 3% smaller. So this cell and its energy may be false.", "D3's coefficients change steeply with this crystal's size, which may have given it a false cell, energy, modulus or magnetic order."]}}, "run_times": {"this_calculation": ["PBE+D3 single point, 11 runs: from 6 s (14 atoms, 5×5×5 k-mesh, light settings) to 27 s (28 atoms, 64 k-points, spin-polarised, light settings) on 4 vCPUs (Intel Xeon), summing to 2.6 min.", "PBE+D3 single point (28 atoms, 432 k-points, spin-polarised): 20 s on 16 vCPUs (AMD EPYC).", "PBE+D3 relaxation, 2 runs (spin-polarised): 5 s (14 atoms, 7×7×7 k-mesh, 5 steps) and 2.9 min (28 atoms, 196 k-points, 12 steps) on 16 vCPUs.", "PBE+D3 relaxation (14 atoms, 7×7×7 k-mesh, 8 steps): 12 s on 4 vCPUs (Intel Xeon).", "PBE+D3 single point with band energies (28 atoms, 432 k-points, bands at 98 k-points, spin-polarised): 40 s on 16 vCPUs (AMD EPYC).", "s-dftd3, D3 dispersion energies at several volumes (28 atoms): 1 s on 4 vCPUs (Intel Xeon).", "Together these used 75 vCPU-minutes."]}}